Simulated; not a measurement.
{"formula": "Sr4Bi6Se13", "space_group": "P2_1/m", "property": "refractive index and optical absorption", "method": {"name": "r²SCAN with spin–orbit coupling, by independent particles, with the shift that would give HSE06's gap without the coupling, and without excitons, local fields or phonons", "program": "dft", "known_error": "In our tests it missed 15 measured gaps of compounds of Tl, Pb or Bi by 0.4 eV on average, mostly too low, and eight refractive indices were 4% too high."}, "notes": ["Each transition is smeared by 0.1 eV, which limits how well an onset is placed.", "The remaining notes are on the crystal's structure and ground state.", "The ground state's band edges weren't searched for again with spin–orbit coupling, so its gap with that may be too wide. The ground state's two gaps alone don't show whether spin–orbit coupling has inverted the bands.", "Without spin–orbit coupling, the gap in r²SCAN+rVV10 of a compound of Pb, Bi or Po can be far wider than the real one, as it is in PbTe and Bi₂Te₃.", "With spin–orbit coupling a gap in r²SCAN+rVV10 is usually too narrow, unless the bands are inverted, so it needn't be nearer the real one than the gap without."], "values": {"refractive_index_at_long_wavelengths": 4.1, "electronic_permittivity": 16.8, "refractive_index_at_589_nm": 3.95, "refractive_index_at_589_nm_by_polarisation": {"along b": 4.18, "at 14° from a": 3.82, "at 13° from c": 3.94}, "birefringence_at_long_wavelengths": 1.15, "birefringence_at_589_nm": 0.359, "abbe_number": null, "onset_of_direct_absorption_at_1_per_μm_eV": 0.52, "onset_above_band_gap_eV": 0.0, "onset_of_direct_absorption_at_10_per_μm_eV": 1.52, "direct_absorption_at_589_nm_per_μm": 39, "efficiency_of_an_ideal_solar_cell_0.5_μm_thick_by_direct_absorption_percent": 14.0}, "structure": {"cell": {"a": 17.046, "b": 4.228, "c": 18.516, "beta": 90.63}, "sites": [["Sr", "2e", 0.0109, 0.25, 0.2538], ["Sr", "2e", 0.2702, 0.25, 0.3197], ["Sr", "2e", 0.4846, 0.25, 0.1592], ["Sr", "2e", 0.7426, 0.25, 0.2299], ["Bi", "2e", 0.0836, 0.25, 0.9224], ["Bi", "2e", 0.1066, 0.25, 0.5182], ["Bi", "2e", 0.3296, 0.25, 0.978], ["Bi", "2e", 0.5093, 0.25, 0.619], ["Bi", "2e", 0.6873, 0.25, 0.4554], ["Bi", "2e", 0.8264, 0.25, 0.8806], ["Se", "2e", 0.04, 0.25, 0.0901], ["Se", "2e", 0.1169, 0.25, 0.778], ["Se", "2e", 0.2347, 0.25, 0.6266], ["Se", "2e", 0.2809, 0.25, 0.1392], ["Se", "2e", 0.3768, 0.25, 0.8356], ["Se", "2e", 0.3941, 0.25, 0.461], ["Se", "2e", 0.5698, 0.25, 0.9832], ["Se", "2e", 0.5797, 0.25, 0.3216], ["Se", "2e", 0.6059, 0.25, 0.7363], ["Se", "2e", 0.8005, 0.25, 0.0563], ["Se", "2e", 0.8046, 0.25, 0.5622], ["Se", "2e", 0.858, 0.25, 0.7368], ["Se", "2e", 0.9776, 0.25, 0.4123]], "relaxed_in": "r²SCAN+rVV10", "starting_structure": "a measured one from the Crystallography Open Database"}, "ground_state": {"method": "r²SCAN+rVV10", "program": "dft", "energy_above_hull_meV_per_atom": 0, "magnetic_order": "none"}, "notes_on_the_results": {"notes": ["Every transition is moved up by 0.19 eV, which without the coupling would make the least direct gap 0.89 eV, as in HSE06. The coupling narrows r²SCAN's least direct gap by 0.38 eV, to 0.32 eV, which the shift makes 0.52 eV. The band gap is taken as 0.52 eV too, since the change in r²SCAN's would leave the one in HSE06 at 0.53 eV, above that direct gap.", "Some polarisation reaches 1 per μm at 0.52 eV, and at 0.98 eV all of them do, a spread of 0.46 eV. The first polarisation lies along b and the last at 25° from c, 90° apart. In between, the strongest absorption falls back to 0.96 per μm, at 0.90 eV.", "Up to 8 eV, the mean ε₂, smoothed by 0.1 eV, has a peak of 15 at 2.5 eV.", "Light of 589 nm lies above the direct gap, so the index there is the real part of a complex one, which we haven't tested and which can change fast with the wavelength. The mean index doesn't rise from 656 nm to 486, where it is 4.31 and 3.62, so it has no Abbe number.", "Sunlight (AM1.5G) offers 66.3 mA/cm² above the band gap of 0.52 eV, of which a film 500 nm thick on a mirror, with no reflection at its front, absorbs 59.9. With only the radiative loss of a perfect absorber with that gap, a film's efficiency would be 14.0%.", "Without the coupling, by the same functional and shift, absorption would reach 1 per μm at 0.89 eV, which is at its band gap of 0.89 eV; at 589 nm the absorption would be 14 per μm and the index 4.66; a film's efficiency would be 21.6%."]}, "run_times": {"this_property": ["r²SCAN single point, 2 runs (46 atoms): 16 s (8 k-points) and 32 s (32 k-points) on 16 vCPUs (AMD EPYC).", "r²SCAN single point with band energies, 2 runs (46 atoms, 16 k-points): 47 s (bands at 21 k-points) and 87 s (bands at 59 k-points) on 16 vCPUs (AMD EPYC).", "HSE06 single point with band energies (46 atoms, 4 k-points, bands at 3 k-points): 49 s on 32 vCPUs (AMD EPYC).", "r²SCAN+SOC single point with band energies (46 atoms, 20 k-points, with a search for the band edges over many further k-points): 2.5 min on 16 vCPUs (AMD EPYC).", "r²SCAN+SOC ground state and band symmetries (46 atoms, 24 k-points): 2.7 h on 16 vCPUs (AMD EPYC).", "r²SCAN+SOC single point with independent-particle optics (46 atoms, 6 k-points, 48-point k-mesh for the optics, 1,224 bands): 17 min on 16 vCPUs (AMD EPYC).", "r²SCAN single point with independent-particle optics, 2 runs (46 atoms, 612 bands): 1.9 min (6 k-points, 48-point k-mesh for the optics) and 3.3 min (28 k-points, 14-point k-mesh for the optics, k·p interpolation between the k-points) on 16 vCPUs (AMD EPYC).", "Together these used 51 vCPU-hours."]}}